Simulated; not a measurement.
{"formula": "SrAuAl2", "space_group": "Cmcm", "property": "Mössbauer parameters", "of": {"nucleus": "197Au"}, "method": {"name": "r²SCAN", "program": "dft", "known_error": "Those of linear gold(I) were 11 to 38% too small, and those of square-planar gold(III) up to 1.9 mm/s off, most of all where the measured one is near zero."}, "notes": ["Spin–orbit coupling is left out, which can move the gradients at and beside Au. In our tests it moved some heavy elements' by next to nothing, and Bi's in Bi₂Se₃ by over half.", "Where the asymmetry is near 1, the signs and Vzz's axis say little.", "The line was fitted to shifts from −1.47 to +2.45 mm/s, so one outside that range may be further off."], "values": {"sites": {"Au": {"isomer_shift_mm_per_s": null, "quadrupole_splitting_mm_per_s": -1.26, "Vzz_1e21_V_per_m2": -10.6, "asymmetry": 0.86, "Vzz_axis": "along a"}}}, "structure": {"cell": {"a": 4.286, "b": 11.657, "c": 7.36}, "sites": [["Sr", "4c", 0, 0.0523, 0.25], ["Au", "4c", 0, 0.7776, 0.25], ["Al", "8f", 0, 0.3294, 0.0605]], "relaxed_in": "r²SCAN", "starting_structure": "a calculated one from the Alexandria database"}, "ground_state": {"method": "r²SCAN", "program": "dft", "energy_above_hull_meV_per_atom": 16, "magnetic_order": "none"}, "notes_on_the_results": {"notes": ["The parameters are for atoms at rest. Velocities are for the γ ray of 77.3 keV. The splitting has the sign of eQVzz, for the ground level's tabulated quadrupole moment Q of +547 mb (Stone, IAEA, INDC(NDS)-0833, 2021).", "At Au the isomer shift comes out as +5.02 mm/s.", "By Löwdin's projections in the DFT code, Au's d orbitals hold 9.52 electrons, and dxy + dx²−y² − (dxz + dyz)/2 − dz² is +0.02, with z along the axis of Vzz. These counts move charge from anions to cations, so they compare only between sites with like neighbours, and to about 0.03 electron. A positive imbalance makes Vzz more positive, but uneven p orbitals, which aren't counted, often outweigh it.", "The isomer shift is against a source in Pt, from the density at the nucleus by a straight line that is fitted to the measured shifts of 12 sites. It misses those by nearly a fifth of their range, so the shift isn't given as a value."]}, "run_times": {"this_property": ["r²SCAN single point with electric field gradients (8 atoms, 2,240 k-points): 2.1 min on 4 vCPUs (Intel Xeon).", "r²SCAN single point with electric field gradients on a coarser k-mesh as a check (8 atoms, 1,120 k-points): 54 s on 4 vCPUs (Intel Xeon).", "r²SCAN single point (8 atoms, 540 k-points): 22 s on 4 vCPUs (AMD EPYC).", "Together these used 13 vCPU-minutes."]}}